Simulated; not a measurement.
{"property": "migration barrier, by several methods", "host": "GaN", "host_structure": "wurtzite", "defect": "interstitial As", "charge": 3, "unpaired_electrons": 0, "definition": "The highest point of the lowest path that was found on which the guest can travel without end in at least one direction, counted from the defect's lowest form (a form is a relaxed local minimum), at a fixed charge and spin. As for diffusion in equilibrium, the path needn't pass through that form, though a guest that starts there has to get out of it first. The guest may take a host atom's site while that atom stays beside it (within 3.3 Å for the lowest form, unless the path has a lower one, and about 4.7 Å on the way, or 0.3 Å more in the larger cell). It leaves out the energy to form the defect, and any trapping at others. That path is r²SCAN's, for travel within the (0 0 1) plane. A rough first look in r²SCAN tried the charges +5, +3, +1 and −1. This one was taken as the lowest of those over part of the gap. It needn't be the stable one at a given Fermi level.", "in_every_method": "The structures are r²SCAN's, in fixed supercells on the host's r²SCAN lattice, and the other methods' values are at those. A method shares the doubts of those that it builds on. There is no zero-point, thermal or spin–orbit term, and the two functionals have no added dispersion term. The values are for supercells with no spin polarisation, and a state with opposite moments on two parts of the defect can be lower. A charged cell has a uniform background, and no correction, which would nearly cancel in a barrier.", "check_against_measurements": "Only the two functionals were set against measurements of anything like this defect. The search can miss a lower form or path, which no later method would mend, and a measured barrier can include trapping or be along a harder direction.", "methods": [{"method": "r²SCAN", "program": "dft", "how": "Plane-wave PAW DFT, on the host's r²SCAN lattice, with the supercell fixed and all atoms free. Forms were relaxed from many starts and joined by climbing-image elastic bands, in r²SCAN at 420 eV, in 96 sites with one mean-value k-point. The search then went on from its low forms and hops in 300 sites with one mean-value k-point. In all it took 119 relaxations and 116 bands in r²SCAN. r²SCAN's barrier is from single points on the deciding structures, at 520 eV with 2×2×2 k-points. Those runs were made earlier, and aren't among the times below.", "known_error": "It missed 10 loosely measured barriers of interstitials, most in nitrides, by 0.43 eV on average (at worst 1.15 too low).", "barrier_eV": 0.97}, {"method": "HSE06", "program": "dft", "how": "r²SCAN's value, plus the change from r²SCAN to HSE06 in self-consistent single points, in 96 sites at 520 eV with one mean-value k-point.", "known_error": "With its own structures it did about as well as r²SCAN on those.", "barrier_eV": 1.2}, {"method": "RPA+ on r²SCAN's orbitals", "program": "dft", "how": "r²SCAN's value, plus the change from r²SCAN to exact exchange with random-phase correlation and a local short-range correction, evaluated once on r²SCAN's orbitals. That is for the whole cell of 96 sites at 500 eV, without the cores' correlation, at the one k-point (½, ½, 0).", "known_error": "It wasn't checked on this sort of defect, and was no nearer than r²SCAN to other guests' measured barriers. Another k-point moved its change by up to 0.24 eV in a test with a small gap, and by 0.03 or less in four others.", "barrier_eV": 1.08, "each_run_with_its_scf": ["30.3 minutes on 32 vCPUs, with 27 GiB", "30.2 minutes on 32 vCPUs, with 27 GiB"]}, {"method": "RPA+ on HSE06's orbitals", "program": "dft", "how": "HSE06's value, plus the change from HSE06 to exact exchange with random-phase correlation and a local short-range correction, evaluated once on HSE06's orbitals. That is for the whole cell of 96 sites at 500 eV, without the cores' correlation, at the one k-point (½, ½, 0).", "known_error": "It wasn't checked on this sort of defect, and was no nearer than r²SCAN to other guests' measured barriers. Other k-points moved its change by up to 0.05 eV in five hops in Si and Ge.", "barrier_eV": 1.11, "each_run_with_its_scf": ["45.4 minutes on 32 vCPUs, with 34 GiB", "40.5 minutes on 32 vCPUs, with 35 GiB"]}, {"method": "CCSD(T) embedded in RPA+", "program": "dft", "how": "The value in RPA+ on HSE06's orbitals, plus the change when coupled cluster with singles, doubles and perturbative triples replaces it for 78 electrons on and around 1 As, 1 Ga and 7 N, in the same cell and at the same k-point. It keeps about 8 to 11 virtual natural orbitals for each occupied one, with an MP2 correction for more. The rest of the crystal stays in RPA+.", "known_error": "It wasn't checked on this sort of defect, and was no nearer than r²SCAN to other guests' measured barriers. A larger region or more virtual orbitals moved it by up to 0.03 eV in five simple closed-shell hops.", "barrier_eV": 1.15, "each_run_with_its_scf_and_rpa": ["121.2 minutes on 60 vCPUs, with 52 GiB", "142.4 minutes on 60 vCPUs, with 52 GiB"]}], "warnings_in_those_runs": {"correlation_precision": "With these settings, the correlated method runs partly below double precision."}, "structures": {"about": "r²SCAN's places in the smaller cell, in Å, of the atoms near the change, at the minimum and then at the saddle, where like atoms are paired by nearness. The saddle needn't lie beside the minimum, so the arrows needn't show a single hop, and an atom's periodic image may be nearer to the guest than the place that is shown. A star marks CCSD(T)'s region.", "unit_cell_ang": [[3.183, 0.0, 0.0], [-1.591, 2.757, 0.0], [0.0, 0.0, 5.183]], "supercell_ang": [[0.0, 0.0, -10.367], [9.549, -5.513, 0.0], [-9.549, -5.513, 0.0]], "atoms": ["As* 0.00 0.00 0.00 → -0.66 0.77 -0.72", "Ga* -1.36 0.78 -1.99 → -2.13 0.16 -2.42", "N* -1.24 0.72 1.10 → -1.22 0.94 0.96", "N* 0.31 1.75 -1.99 → 0.38 1.84 -1.74", "N* -1.37 -1.15 -1.99 → -1.43 -1.54 -2.18", "N* -2.97 1.71 -1.93 → -3.06 1.71 -1.97", "N* 0.21 -1.85 0.73 → 0.25 -1.95 0.69", "N* 1.71 0.75 0.73 → 1.86 0.81 0.75", "N* -1.34 0.77 -4.36 → -1.40 0.69 -4.29", "Ga -1.36 -1.17 -3.96 → -1.30 -1.42 -4.12", "Ga -3.02 1.74 -3.92 → -3.08 1.83 -4.02", "Ga 1.94 0.81 -1.44 → 2.02 0.76 -1.20", "Ga 0.27 -2.08 -1.44 → 0.25 -2.03 -1.28", "Ga -1.53 -1.22 1.64 → -1.33 -1.12 1.42", "Ga 0.30 1.93 1.64 → 0.42 1.85 1.58", "N -4.52 -1.06 -1.87 → -4.45 -1.05 -1.90", "Ga 1.97 -1.13 1.47 → 1.86 -1.05 1.35", "Ga -2.94 -2.00 -1.25 → -2.99 -2.17 -1.23", "Ga 0.33 1.76 -3.96 → 0.26 1.69 -3.81", "Ga -4.52 0.76 -1.24 → -4.61 0.78 -1.20", "N 1.87 -1.08 -1.90 → 1.83 -1.05 -1.87", "Ga -4.54 -1.06 -3.82 → -4.54 -1.09 -3.88", "Ga 0.26 3.55 -1.25 → 0.32 3.69 -1.16", "N -2.98 -2.02 -4.46 → -3.01 -2.07 -4.57", "Ga -2.92 3.53 -1.24 → -2.91 3.54 -1.23", "N -4.54 0.75 -4.49 → -4.56 0.75 -4.51"]}, "run_times": ["r²SCAN single point, in the DFT code, 2 runs (97 atoms): 11 to 12 s each on 16 vCPUs (AMD EPYC).", "HSE06 single point, in the DFT code, 2 runs (97 atoms): 58 to 63 s each on 16 vCPUs (AMD EPYC).", "RPA+ single point on r²SCAN's orbitals, in the DFT code, 2 runs (97 atoms): 1,813 to 1,821 s each on 32 vCPUs (AMD EPYC).", "RPA+ single point on HSE06's orbitals, in the DFT code, 2 runs (97 atoms): 2,433 to 2,726 s each on 32 vCPUs (AMD EPYC).", "CCSD(T) within RPA+ single point on HSE06's orbitals, in the DFT code, 2 runs (97 atoms): 7,270 to 8,546 s each on 60 vCPUs (Intel Xeon)."]}